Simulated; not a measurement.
{"formula": "LiSrAlF6", "space_group": "P-31c", "property": "relaxed structure and ground state", "method": {"name": "AM05", "program": "VASP 6.6.1", "in_general": "The crystal is relaxed with density functional theory in VASP, a plane-wave PAW code, using AM05, a GGA functional, with spin. DFT starts from a learned potential's guess (PET-MAD or PET-OMat) where that lies near the starting structure, and from the starting structure too where the guess goes far. A few collinear magnetic orders are tried wherever a moment survives, and the relaxation keeps the starting symmetry unless such an order lowers it. All this is at 0 K, for perfectly ordered crystals, without zero-point energy, spin–orbit coupling, a Hubbard U or long-range dispersion forces. VASP gives the energies, forces and stresses, and our own optimiser moves the atoms and the cell, with the stress corrected for the finite cutoff."}, "values": {"volume_Å3_per_atom": 12.96, "density_g_per_cm3": 3.35, "band_gap_eV": 7.53, "least_direct_gap_eV": 7.57, "magnetic_order": "none"}, "structure": {"cell": {"a": 5.122, "c": 10.266}, "sites": [["Li", "2c", "1/3", "2/3", 0.25], ["Sr", "2b", 0, 0, 0], ["Al", "2d", "2/3", "1/3", 0.25], ["F", "12i", 0.0319, 0.3856, 0.6485]], "relaxed_in": "AM05", "starting_structure": "a calculated one from the Materials Project", "before_relaxation": {"space_group": "P-31c", "cell": {"a": 5.04, "c": 10.247}, "sites": [["Li", "2c", "1/3", "2/3", 0.25], ["Sr", "2b", 0, 0, 0], ["Al", "2d", "2/3", "1/3", 0.25], ["F", "12i", 0.0279, 0.3861, 0.649]]}}, "notes_on_the_results": {"notes": ["Relaxed LiSrAlF₆: space group P-31c, 18 atoms in the primitive cell, 12.96 Å³ per atom, 3.35 g/cm³", "Neighbours: Li has 6 F at 2.04 Å [LiF₆ octahedron, angles 75 to 96°]. Sr has 6 F at 2.44 Å [SrF₆ octahedron, angles 85 to 95°]. Al has 6 F at 1.82 Å [AlF₆ octahedron, angles 86 to 94°]. F has 1 Al at 1.82 Å, 1 Li at 2.04 Å and 1 Sr at 2.44 Å. The shortest Li–Al distance is 2.96 Å, Li–Sr 3.92 Å and Sr–Al 3.92 Å.", "Elemental F couldn't be calculated in AM05, so there is no formation energy.", "Magnetism: no moments survive from a start with parallel spins.", "Band gap (AM05): 7.53 eV, indirect, from a point near k = (0.23, 0.22, 0.39) to Γ. The least direct gap is 7.57 eV, at Γ. Here k is in the reciprocal axes of the conventional cell."]}, "run_times": {"this_calculation": ["VASP, AM05 single point, 2 runs (18 atoms): 52 s (32 k-points, spin-polarised, light settings) and 59 s (108 k-points) on 32 vCPUs (AMD EPYC).", "The learned potential PET-OMat, finite-difference Hessian to precondition DFT's relaxation (18 atoms): 10 s on 4 vCPUs (AMD EPYC).", "VASP, AM05 relaxation (18 atoms, 32 k-points, 4 steps): 2.8 min on 32 vCPUs (AMD EPYC).", "VASP, AM05 single point with band energies (18 atoms, 48 k-points, bands at 81 k-points): 95 s on 32 vCPUs (AMD EPYC).", "Together these used 3.3 vCPU-hours."]}}